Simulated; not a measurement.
{"formula": "MnIrZn2", "space_group": "I4/mmm", "property": "plasma frequency and Fermi velocity", "method": {"name": "r²SCAN", "program": "The DFT code and BoltzTraP2 26.3.1", "known_error": "In our tests on 28 metals, its plasma frequencies missed the measured ones by 13% in the median and were mostly too high, most of all in the magnets Fe and FeSn, at 1.7 and 2.6 times the measured."}, "notes": ["BoltzTraP2 interpolated the bands from 301 irreducible k-points. The sums over the Fermi surface are at 300 K, without spin–orbit coupling. The plasma frequency is Drude's, unscreened. All electrons are taken to have one mean free path λ, which isn't calculated. Correlations that make electrons heavier are left out.", "These are the figures of the magnetic order that is given, and can change much with that order.", "The remaining notes are on the crystal's structure and ground state.", "r²SCAN can give a metal moments that are too large, or that the real one lacks, and can choose the wrong order."], "structure": {"cell": {"a": 3.819, "c": 7.567}, "sites": [["Mn", "2a", 0, 0, 0], ["Ir", "2b", 0, 0, 0.5], ["Zn", "4d", 0, 0.5, 0.25]], "relaxed_in": "r²SCAN", "starting_structure": "a calculated one from the Alexandria database"}, "values": {"plasma_frequency_eV": 6.15, "rms_fermi_velocity_1e5_m_per_s": 7.75, "resistivity_times_mean_free_path_1e-16_ohm_m2": 10.6, "lowest_plasma_frequency_eV": 5.71, "highest_plasma_frequency_eV": 6.93, "resistivity_times_mean_free_path_along_best_axis_1e-16_ohm_m2": 8.89, "resistivity_times_mean_free_path_along_worst_axis_1e-16_ohm_m2": 11.7, "spin_polarisation_of_current_percent": 28}, "ground_state": {"method": "r²SCAN", "program": "dft", "energy_above_hull_meV_per_atom": 0, "magnetic_order": "ferromagnetic"}, "notes_on_the_results": {"notes": ["The plasma frequency is 5.71 eV in the ab plane and 6.93 along c, with a root mean square of 6.15.", "The resistivity times λ is 11.7 × 10⁻¹⁶ Ω m² in the ab plane and 8.89 along c, with a harmonic mean of 10.6.", "The mean plasma frequency is 4.91 eV for the majority spin and 3.70 eV for the minority spin, which add in squares. In these sums the two spins have 0.15 and 0.18 states per eV and atom, with root-mean-square velocities of 9.11 and 6.36 × 10⁵ m/s. With one relaxation time, the current's spin polarisation is 28%, in favour of the majority spin."]}, "run_times": {"this_property": ["r²SCAN single point with band energies, 3 runs (4 atoms, 3,888 k-points, spin-polarised): from 12 s (bands at 301 k-points) to 13 s (bands at 163 k-points) on 16 vCPUs (AMD EPYC), summing to 37 s.", "BoltzTraP2, band interpolation and Boltzmann transport, 2 runs (4 atoms, 7 bands): 13 s (301 irreducible k-points) and 14 s (163 irreducible k-points) on 4 vCPUs (AMD EPYC).", "Together these used 12 vCPU-minutes."]}}